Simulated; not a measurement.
{"formula": "Cr2MnFe", "space_group": "F-43m", "property": "Bader charges", "method": {"name": "r²SCAN, with Bader's analysis of the density", "program": "our DFT code", "known_error": "In our tests on over 100 crystals, our DFT code's and VASP's mean charges of an element differed by 0.01 e in the median, and by about 0.3 e at most, in perchlorates, where our DFT code's match a calculation with all the electrons."}, "notes": ["Sites are numbered by element in the order of the structure's list, and are given only where an element's atoms differ by 0.05 e or more.", "A Bader charge is not an oxidation state: in a salt it's usually smaller, and in an alloy it also counts how the atoms share the space.", "Our own script averages the atoms' charges, and gives any maximum of the density on a bond between two like atoms of a non-metal or metalloid to those atoms.", "Electrons between the atoms, as in an electride, count as an atom's unless the density has a maximum there.", "The remaining notes are on the crystal's structure and ground state.", "r²SCAN puts the magnetic metals Cr, Fe and Co too low in energy beside many of their compounds, so one that has been made can seem unstable, most of all where that element is among its competing phases.", "r²SCAN can give a metal moments that are too large, or that the real one lacks, and can choose the wrong order.", "r²SCAN's large moments on Cr made several metals' volumes over 5% too large in our tests."], "structure": {"cell": {"a": 5.859}, "sites": [["Cr", "4a", 0, 0, 0], ["Cr", "4c", 0.25, 0.25, 0.25], ["Mn", "4b", 0.5, 0.5, 0.5], ["Fe", "4d", 0.75, 0.75, 0.75]], "relaxed_in": "r²SCAN", "starting_structure": "a calculated one from the Open Quantum Materials Database"}, "values": {"mean_charges_e": {"Cr": 0.22, "Mn": 0.14, "Fe": -0.57}, "charges_of_unlike_sites_e": {"Cr1": 0.3, "Cr2": 0.14}, "mean_basin_volumes_Å3": {"Cr": 12.2, "Mn": 12.2, "Fe": 13.8}}, "ground_state": {"method": "r²SCAN", "program": "our DFT code", "energy_above_hull_meV_per_atom": 175, "magnetic_order": "ferrimagnetic"}, "run_times": {"this_property": ["Our DFT code, r²SCAN single point with Bader charges (4 atoms, 16×16×16 k-mesh, spin-polarised): 1.9 min on 4 vCPUs (Intel Xeon)."]}}